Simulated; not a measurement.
{"step": "Ir(CH2CHCH2)(CH2CHCH)* → Ir(CH2CHCH2)* + CH2CHCH*", "face": "IrAl(110)", "about": "Part of a network of reactions for the thermal atomic layer deposition of IrAl on itself. The slab was cut from the crystal at rev-vdW-DF2's lattice (a = 3.006 Å), and is 6.5 Å thick, with its lowest 50% of atoms held and Al and Ir outermost. In rev-vdW-DF2 it had the lowest surface energy, by only 1 to 3%, of 8 endings of 5 low-index faces that aren't polar, each in its smallest cell, at chemical potentials midway between those of the film's equilibria with its two neighbouring solids. In rev-vdW-DF2's tests of this slab with Cl, CO and an adatom, a finer k-mesh than the energies' moved an energy of adsorption by up to 0.04 eV (2.2%), a wider cell (where the site was the same) by 0.02 eV (1.0%), and more held layers by 0.08 eV (4.1%), where the percentages are of those energies' mean size.", "method": "Plane-wave PAW DFT in our DFT code. rev-vdW-DF2 made the structures and vibrations, from starts that learned potentials proposed, and r²SCAN+rVV10, optB88-vdW and RPBE are single points on those structures. optB88-vdW is close kin to rev-vdW-DF2, so their agreement shows little, and RPBE has no dispersion, so it binds large fragments too weakly. A star marks what is adsorbed. Each fragment is alone in its cell on a clean face, where a film that grows is crowded and rough. Energies are electronic, with no zero-point energy unless they say so. The slab is Al32Ir32, with its lowest 32 atoms held, in a cell of 1.02 nm² by 25 Å, with a dipole correction. Its k-mesh is 2×2 shifted for structures and 3×3 for energies, which are extrapolated from a Gaussian smearing of 0.2 eV. Each energy had a search for lower electronic states. rev-vdW-DF2's also tested for a magnet, and the other methods have spin only where it found one. Wavenumbers are with the slab held still, so by the reduced mass the stretch of a bond to one of its atoms is too low, by up to about half where that atom is much the lighter. Reactants and products are each at their lowest found, and apart, from runs that aren't among those timed here. Atoms count as bonded within 1.22 times the sum of their covalent radii plus 0.1 Å, and hollows of different stacking aren't told apart.", "search": "The learned potential PET-MAD began 32 scans, and refined the lowest, which it also tried at 24 other places. Another learned potential climbed from 32 copies of the lowest tops. DFT tried 4 of the lowest paths, and a lower one may exist. Moves between sites and conformers are taken to be faster than the step. One calculator jumped between all these structures, which is the likely cause of any warning on its trajectory's energy.", "known_errors": ["Against 15 barriers of small molecules on Ru, Rh, Ir and NiAl, derived from measurements (three are those of functionals that match molecular beams, one of them RPBE), the mean absolute error was 0.41 eV (46% of the mean size) in rev-vdW-DF2, 0.50 (55%) in r²SCAN+rVV10, 0.35 (39%) in optB88-vdW and 0.16 (18%) in RPBE. On average rev-vdW-DF2 put the 7 from the gas 0.56 eV (77%) too low, the 5 splittings on the surface 0.29 eV (31%) too low and the 3 recombinations 0.28 eV (22%) too high. In rev-vdW-DF2, 29 differences between them of over 0.2 eV (0.87 on average) were 58% off, and 86% had the right sign. So rev-vdW-DF2 missed our pass mark (0.2 eV and 25%, with differences under 50% off and 85% right in sign). RPBE met it. Trends between faces are barely tested. No measured case had a halogen, a precursor or a large ligand, or was on Mo or a silicide.", "In all 26 whole reactions that were checked against tabulated enthalpies (of metal halides, carbonyls and RuO₄), all four methods put the way from the gaseous precursor to the film too far uphill, by a mean 1.6 to 1.9 eV a molecule (47% to 57% of the mean size). Their spread doesn't show this error, and how it's shared among the steps is unknown.", "A random 162 steps were searched again on PET-MAD alone, about three times as hard and from another seed. In rev-vdW-DF2 its top was over 0.1 eV lower (about 14% of a typical barrier) in 24, and that much higher in 11. Only 10 of the lower ones were converged saddles that lead to the products, and those were at most 0.5 eV lower.", "As a test of the program alone, VASP made r²SCAN+rVV10 single points on the same structures for 1099 steps of smaller fragments without spin. Its barriers differed from our DFT code's by a mean 0.004 eV (0.6% of their mean size), and by at most 0.03."], "outcome": "The top is a saddle that was converged on DFT's forces, with a negative curvature along its mode. DFT relaxations from its two sides gave the structures before and after it. Those could stop at 0.05 eV/Å, so either may be a shelf and no true minimum.", "top_above_the_reactants_eV": {"rev-vdW-DF2": 1.27, "r²SCAN+rVV10": 1.39, "optB88-vdW": 1.17, "RPBE": 1.16, "range": "0.23 eV, 18% of their mean size (0.22 eV without RPBE)"}, "reaction_energy_eV": {"rev-vdW-DF2": 0.89, "r²SCAN+rVV10": 0.96, "optB88-vdW": 0.81, "RPBE": 0.68, "range": "0.28 eV, 34% of their mean size (0.15 eV without RPBE)", "signs": "agree"}, "rates": {"about": "By transition-state theory, at kT/h over the highest in free energy of the top and the two sides, with no tunnelling, diffusion or count of equivalent paths. Where two fragments meet, a constant is per site, and is to be multiplied by both coverages. The adsorbate's atoms vibrate harmonically on a rigid slab, with imaginary modes and those under 50 cm⁻¹ raised to that, which understates the entropy of what is loosely bound.", "°C": [200, 300, 400], "forward": {"rev-vdW-DF2_zero_point_change_to_the_top_eV": -0.06, "rev-vdW-DF2_prefactor_over_the_top_at_300_°C_per_s": "2.5e+13", "log10_rate_constant_per_s": {"rev-vdW-DF2": [0.5, 2.8, 4.4], "r²SCAN+rVV10": [-0.9, 1.7, 3.5], "optB88-vdW": [1.5, 3.7, 5.2], "RPBE": [1.7, 3.8, 5.3], "range": [2.6, 2.1, 1.8], "range_without_RPBE": [2.4, 2.0, 1.7]}}, "backward": {"rev-vdW-DF2_zero_point_change_to_the_top_eV": -0.03, "rev-vdW-DF2_prefactor_over_the_top_at_300_°C_per_s": "7.3e+12", "log10_rate_constant_per_s": {"rev-vdW-DF2": [9.1, 9.8, 10.3], "r²SCAN+rVV10": [8.5, 9.3, 9.8], "optB88-vdW": [9.4, 10.0, 10.4], "RPBE": [8.1, 9.0, 9.6], "range": [1.3, 1.0, 0.8], "range_without_RPBE": [0.9, 0.7, 0.6]}}}, "in_rev-vdW-DF2": {"apart": {"Ir(CH2CHCH2)(CH2CHCH)*": "Ir to 2 Al and 2 Ir; C to 1 Ir (×3)", "Ir(CH2CHCH2)*": "Ir to 2 Al and 1 Ir", "CH2CHCH*": "C to 1 Al and 1 Ir; C to 1 Al; C to 1 Ir"}, "along_the_path": {"before": {"eV_against_the_top_on_the_structures_mesh": -1.16, "parting_Ir1–C10_Å": 2.06, "bonded": "Ir to 2 Al and 2 Ir; C to 1 Ir (×3)"}, "top": {"eV_against_the_top_on_the_structures_mesh": 0.0, "parting_Ir1–C10_Å": 2.93, "bonded": "Ir to 2 Al and 2 Ir; C to 1 Al and 1 Ir; C to 1 Al; C to 1 Ir"}, "after": {"eV_against_the_top_on_the_structures_mesh": -0.05, "parting_Ir1–C10_Å": 3.25, "bonded": "Ir to 2 Al and 2 Ir; C to 1 Al and 1 Ir; C to 1 Al; C to 1 Ir"}}, "at_the_top": {"bonds_to_the_slab_Å": {"Ir1–Al(s)": [2.41, 2.42], "Ir1–Ir(s)": [2.8, 2.81], "C10–Ir(s)": [2.06], "C10–Al(s)": [2.4], "C12–Al(s)": [2.45], "C14–Ir(s)": [2.17]}, "own_bonds_Å": {"Ir1–C2": 2.19, "Ir1–C5": 2.14, "C2–C5": 1.42, "Ir1–C7": 2.2, "C5–C7": 1.42, "C10–C12": 1.38, "C12–C14": 1.48}, "bader_charge_e": -1.44, "bader_charges_e": {"Ir1": -0.71, "C2": -0.1, "C5": -0.08, "C7": -0.12, "C10": -0.33, "C12": -0.18, "C14": -0.16}, "work_function_eV": {"clean": 5.22, "with_it": 4.38}, "d_band_centre_of_the_bonded_atoms_when_clean_eV": -1.69, "largest_move_of_a_slab_atom_Å": 0.2, "wavenumbers_cm-1": "64i 41 64 77 114 116 126 160 169 281 333 349 387 399 477 498 560 668 710 752 761 880 902 920 932 933 953 997 1006 1114 1183 1193 1196 1278 1373 1375 1430 1447 1465 2894 2941 2967 2990 3020 3023 3045 3109 3121", "structure_Å": "Ir1 0.00 0.00 1.71; C2 -1.68 0.51 3.02; H3 -2.16 1.49 2.92; H4 -2.37 -0.34 2.96; C5 -0.47 0.41 3.76; H6 0.02 1.32 4.12; C7 0.25 -0.82 3.74; H8 1.24 -0.85 4.18; H9 -0.29 -1.77 3.71; C10 2.59 -1.36 1.75; H11 2.40 -2.29 2.31; C12 3.56 -0.56 2.33; H13 4.03 -0.92 3.25; C14 3.88 0.83 1.92; H15 3.14 1.52 2.37; H16 4.86 1.14 2.33; Al(s) -0.95 -1.41 0.00; Al(s) 0.96 1.37 -0.04; Ir(s) -1.69 1.18 -0.21; Ir(s) 1.76 -1.18 -0.13; Al(s) 4.35 -1.27 0.12; Ir(s) 3.52 1.27 -0.17"}}, "run_times": ["a search for a fragment's poses with the learned potential PET-MAD (80 atoms): 501 s on 16 vCPUs (Intel Xeon).", "a search for a step's saddles with the learned potential PET-MAD (80 atoms): 765 s on 16 vCPUs (Intel Xeon).", "rev-vdW-DF2 search for a saddle and its ends in our DFT code, with the learned potential PET-MAD choosing the steps, 2 runs (80 atoms): 300 to 3,355 s each on 16 vCPUs (AMD EPYC, Intel Xeon).", "rev-vdW-DF2 relaxation of a slab in our DFT code (64 atoms): 18 s on 16 vCPUs (AMD EPYC).", "rev-vdW-DF2 single point on a slab in our DFT code, with a search for lower electronic states, 3 runs (64 to 80 atoms): 13 to 183 s each on 16 vCPUs (AMD EPYC).", "r²SCAN+rVV10 single point on a slab in our DFT code, with a search for lower electronic states, 2 runs (64 to 80 atoms): 79 to 231 s each on 16 vCPUs (AMD EPYC).", "optB88-vdW single point on a slab in our DFT code, with a search for lower electronic states, 2 runs (64 to 80 atoms): 30 to 103 s each on 16 vCPUs (AMD EPYC, Intel Xeon).", "RPBE single point on a slab in our DFT code, with a search for lower electronic states, 2 runs (64 to 80 atoms): 19 to 61 s each on 16 vCPUs (AMD EPYC, Intel Xeon).", "searches for saddles and their ends with a learned potential, and not DFT (80 atoms): 11 s on one shared H100.", "rev-vdW-DF2 force constants of an adsorbate by finite differences in our DFT code, 3 runs (80 atoms): 435 to 468 s each on 16 vCPUs (AMD EPYC)."]}